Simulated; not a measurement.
{"formula": "PrMn2Ge2", "space_group": "I4/mmm", "property": "altermagnetism and spin splitting", "method": {"name": "r²SCAN", "program": "our DFT code", "known_error": "Its classing of a given order agreed with a second analysis for all 137 antiferromagnets in our tests, so it is as sure as the calculated order and structure."}, "notes": ["These values belong to the calculated collinear order, which may well not be the real one, and another order would have others.", "In the calculated order, spins are opposed in all of the Mn–Mn pairs at 2.96 Å and in none at 4.19 Å. The real crystal's pattern can be another.", "The class leaves out the moments of the 4f electrons that are held in the core, and so holds only while those have no order of their own.", "The remaining notes are on the crystal's structure and ground state.", "Pr is calculated as trivalent, with its 4f electrons held in the core, so their moment and levels are left out. Its PAW file is pslibrary's, regenerated with an added f projector that was set by agreement with VASP.", "r²SCAN can give a metal moments that are too large, or that the real one lacks, and can choose the wrong order.", "r²SCAN's large moments on Mn made several metals' volumes over 5% too large in our tests."], "caution": "The crystal's structure or ground state is in some doubt; see the notes after the results.", "structure": {"cell": {"a": 4.193, "c": 10.96}, "sites": [["Pr", "2a", 0, 0, 0], ["Mn", "4d", 0, 0.5, 0.25], ["Ge", "4e", 0, 0, 0.3812]], "relaxed_in": "r²SCAN", "starting_structure": "a calculated one from the Materials Project"}, "values": {"is_altermagnet_without_4f_moments": false, "largest_spin_moment_within_a_sphere_without_4f_moments_μB": 3.67}, "ground_state": {"method": "r²SCAN", "program": "our DFT code", "energy_above_hull_meV_per_atom": 0, "magnetic_order_without_4f_moments": "antiferromagnetic"}, "notes_on_the_results": {"notes": ["It isn't an altermagnet, since a translation takes one spin's atoms to the other's, which makes the two spins' bands the same at every k-point. None of the orders that were searched is one.", "The remaining notes are on the crystal's structure and ground state.", "In its magnetic order, a distortion shifts atoms by up to 0.03 Å, which is averaged out in the structure that is given."]}}